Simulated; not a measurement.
{"formula": "Sc6PtAg5", "space_group": "Immm", "property": "electric field gradients and quadrupole couplings", "method": {"name": "r²SCAN", "program": "dft", "known_error": "These runs use's own PAW data, which differ from the ground state's."}, "notes": ["The gradients are for atoms at rest. Vzz is the tensor's principal value of largest size. A coupling is the size of eQVzz/h, for the isotope's tabulated quadrupole moment Q (Stone, IAEA, INDC(NDS)-0833, 2021). A site's number counts its element's sites in the structure's order.", "Spin–orbit coupling is left out, which can move the gradients at and beside Pt. In our tests it moved some heavy elements' by next to nothing, and Bi's in Bi₂Se₃ by over half.", "We haven't compared a gradient at Pt with measurement, so the known error doesn't cover it."], "caution": "Some of these results are doubtful; see the notes after them.", "values": {"sites": {"Sc1": {"Vzz_1e21_V_per_m2": -1.19, "asymmetry": 0.94, "isotope": "45Sc", "quadrupole_coupling_size_MHz": 6.31, "highest_NQR_line_MHz": 1.22}, "Sc2": {"Vzz_1e21_V_per_m2": -1.13, "asymmetry": 0.13, "isotope": "45Sc", "quadrupole_coupling_size_MHz": 6.0, "highest_NQR_line_MHz": 1.28}, "Pt": {"Vzz_1e21_V_per_m2": -3.98, "asymmetry": 0.43, "Vzz_axis": "along a"}, "Ag1": {"Vzz_1e21_V_per_m2": -1.69, "asymmetry": 0.9}, "Ag2": {"Vzz_1e21_V_per_m2": -0.94, "asymmetry": 0.31}, "Ag3": {"Vzz_1e21_V_per_m2": null}}}, "structure": {"cell": {"a": 4.782, "b": 6.819, "c": 14.333}, "sites": [["Sc", "4g", 0, 0.237, 0], ["Sc", "8l", 0, 0.2572, 0.3388], ["Pt", "2b", 0, 0.5, 0.5], ["Ag", "2c", 0.5, 0.5, 0], ["Ag", "4i", 0, 0, 0.1762], ["Ag", "4j", 0.5, 0, 0.3346]], "relaxed_in": "r²SCAN", "starting_structure": "a calculated one from the Alexandria database"}, "ground_state": {"method": "r²SCAN", "program": "dft", "energy_above_hull_meV_per_atom": 11, "magnetic_order": "none"}, "notes_on_the_results": {"notes": ["In 10²¹ V/m², Vzz comes out as +0.44 (asymmetry 0.60) at Ag3. That isn't given as a value, since it changes much with the k-points.", "At Pt, a coarser mesh of k-points changes the gradient by 10%.", "By Löwdin's projections in the DFT code, Pt's d orbitals hold 9.01 electrons, and dxy + dx²−y² − (dxz + dyz)/2 − dz² is 0.00, with z along the axis of Vzz. These counts move charge from anions to cations, so they compare only between sites with like neighbours, and to about 0.03 electron. A positive imbalance makes Vzz more positive, but uneven p orbitals, which aren't counted, often outweigh it.", "The gradient at Pt is what is left of large parts that cancel.", "At Sc1, Sc2, Ag1 and Ag2, a coarser mesh of k-points may change the gradient by up to a quarter, or by 0.04 × 10²¹ V/m² where it is small.", "Where the asymmetry is near 1, Vzz's sign and axis say little."]}, "run_times": {"this_property": ["r²SCAN single point with electric field gradients (12 atoms, 960 k-points): 2.9 min on 4 vCPUs (Intel Xeon).", "r²SCAN single point with electric field gradients on a coarser k-mesh as a check (12 atoms, 432 k-points): 44 s on 4 vCPUs (Intel Xeon).", "r²SCAN single point (12 atoms, 432 k-points): 11 s on 16 vCPUs (AMD EPYC).", "Together these used 17 vCPU-minutes."]}}